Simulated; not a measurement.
{"title": "A matched pair for the selective deposition of HfO₂: Hf(NEtMe)₄, with no inhibitor, on Cu(111) and on chlorinated HfO₂", "precursor": "Hf(NEtMe)₄ [tetrakis(ethylmethylamido)hafnium]", "series": ["Selective deposition: each precursor, with no inhibitor, on two surfaces. The first is bare Cu(111), and the second is chlorinated monoclinic HfO₂(-111), with 2.3 terminal Cl and 6.9 bridging Cl per nm²", "Selective deposition: Hf(NEtMe)₄ [tetrakis(ethylmethylamido)hafnium], with no inhibitor, on two surfaces. The first is bare Cu(111), and the second is each member in turn"], "method": "Plane-wave PAW DFT, on periodic slabs. Learned potentials quenched any glass and proposed the poses and paths, and r²SCAN+rVV10 refined the lowest, so it gives the structures, bond lengths and charges. The other functionals' energies are single points on those structures, with hybrids only where the slab has a gap. A lower pose or path may exist, and only a few sorts of first reaction were searched.", "known_errors": "Such calculations failed our test of whether they predict a measured selectivity. A kinetic rule, which we fixed beforehand, turned their energies into a call of growth on one surface, on the other, or with no selectivity. It was right for 22 of 50 published cases (44%), where always saying “no selectivity” is right for 25. Of the 25 selective cases it got 6 and had 3 backwards, and it called 9 of the other 25 selective. Where all the functionals agreed it was right for 19 of 38. On 24 further cases it got 11, as does that same guess. This tests the slabs, the energies and that rule together, and says nothing of any one energy's accuracy. The simpler comparisons of rates that are given here weren't tested themselves, and neither they nor the methods' agreement should be read as a forecast of whether or where a film grows. Each surface is one small, ideal patch, which is taken to stay as it is. A rate is that of the most reactive site that was found, however scarce, so a face with few such sites can seem as reactive as one with many. Steps, grain boundaries, dirt, later reactions, the precursor's decomposition in the gas and the growth of nuclei are left out, so a ratio of first steps' rates isn't a film's selectivity. This method's transition states missed our check against measurements: r²SCAN+rVV10 put 18 of 19, mostly of small molecules on silicon and metals, lower against the gas than experiments do, and was off by 0.38 eV on average (76% of their mean size, or 3.7 decades in a rate at 250 °C), and rev-vdW-DF2 by 0.30 eV (59%). A second check judged r²SCAN+rVV10's mean errors by pass marks that we fixed beforehand. Its measurements are mostly of small molecules, and its desorptions mostly of weakly bound ones, near 200 K. The 55 free-energy barriers to desorption from metals were 22% off, mostly too high, which passes, but is no better than guessing one value for all (rev-vdW-DF2 was 30% off, mostly too low, and misses). Without Au and Ag r²SCAN+rVV10's error is 32%, which would miss. The 31 on bare oxides and graphite were 18% off, which passes (rev-vdW-DF2 was 29% off, and misses). The 20 prefactors of desorption were 1.5 decades off, mostly too high, which only just passes, but is no better than guessing one value for all. The 16 free-energy barriers to a first reaction on metals were 26% off, mostly too low, which misses (rev-vdW-DF2 was 26% off, mostly too low, and misses). The 14 free-energy barriers to a layer's decomposition on metals were 51% off, mostly too high, which misses, and is no better than guessing one value for all (rev-vdW-DF2 was 50% off, and misses). The worst was four times too high, in a perfect layer that left its fragments no free site, and 3 more layers gave no value. The 10 chances that a precursor reacts at a collision were 4.2 decades off, too high in 8, which misses, and is no better than guessing one value for all (rev-vdW-DF2 was 4.0 decades off, too high in 8, and misses). About half of those references are our estimates from the dose that saturates a face, whereas the calculation is for its best site. The 12 chances that H₂ or CH₄ reacts at a collision with a metal were 1.6 decades off, too high in 12, which passes (rev-vdW-DF2 was 1.0 decades off, too high in 10, and passes). The 43 full layers' densities were 27% off, which misses. On metals the outcome was right for 42 of 43 molecules that react on heating, and 18 of 27 that leave whole, which misses. Another 5 of its slowest cases hadn't ended. No rate was checked for a precursor of Mo, Ru or Hf, on a native oxide, or for any precursor on a layer.", "definitions": "Energies are electronic ones, in eV, with no zero-point term. A binding energy, a top and a reaction energy count from the surface and the molecule apart, and are negative where they lie lower. A reaction's top is its highest saddle, or what stands in for one, and its products may lie higher still. Its barrier is that top above the whole molecule's bound state, as it's given. No barrier was searched between that state and the gas or a path's start, so the desorption barrier is taken as the binding's size. A reaction's values are those of the site where its path was followed, and its product may lie lower at another. A table of the fastest reaction's rates takes each method's own fastest at each temperature. A star marks what is bound to the surface, and ·H a molecule or ligand that has taken up a hydrogen.", "rates": {"about": "Rates are by transition-state theory, from each named method's energies on r²SCAN+rVV10's structures, with a value for each temperature. The spread is the range of the methods' logarithms. rev-vdW-DF2 and optB88-vdW are close kin, so their agreement shows little. Gases are ideal, with their translation, rigid rotation, symmetry number and spin. Calculated vibrations are r²SCAN+rVV10's harmonic ones, of the whole molecule and of the surface's light atoms that it engages. A small imaginary one counts as real, and any under 50 cm⁻¹ is raised to that. Estimated vibrations come from a rule of ours, which turns a gas's rigid motions into soft vibrations and is fitted to calculated ones, so their prefactors are only typical ones. On 919 calculated states, most of them outside that fit, it misses the free energy's thermal part by 12% on average (about 13-fold in a rate at 280 °C), and by far more with bulky ligands, so it's shifted to match a like calculated state where there is one. Every site is taken to cover 0.2 nm², to match the calculated one, to ignore its neighbours and to trap each molecule that strikes it while it's empty. Desorption follows from that by detailed balance. “At once” marks a constant over kT/h, about 10¹³ s⁻¹, where this theory fails and no spread is given. A reaction's rate is how fast an unreacted site is converted for good, if that were its only reaction. A product can fall back until its by-product leaves, or until a further step uses it up, which is assumed to take a second. Only the time that a site spends unreacted is counted, so a rate can exceed that step's. An H atom that splits off an arriving molecule on a metal is assumed not to return. The rate includes the wait for a molecule, so it can't exceed the collisions, and methods that all reach that limit may still differ on the barrier. Tunnelling, other conformers and a weakly bound molecule's free gliding are left out, so the spread isn't the whole error. These are single steps on an ideal face, and not rates of growth.", "celsius": [150, 250, 350], "pressures_Pa": {"precursor": 10}}, "surfaces": {"Cu(111)": {"is": "bare Cu(111)", "work_function_eV": {"r²SCAN+rVV10": 4.94}}, "chlorinated HfO₂": {"is": "chlorinated monoclinic HfO₂(-111), with 2.3 terminal Cl and 6.9 bridging Cl per nm²", "note": "Its Cl are crowded, as close as about 3 Å, so taking one off also releases strain.", "slab's_band_edges_from_the_vacuum_eV": {"r²SCAN+rVV10": {"highest_filled": -7.85, "lowest_empty": -4.2}, "HSE06-D3(BJ)": {"highest_filled": -8.45, "lowest_empty": -3.81}}}}, "precursor_on_the_clean_surfaces": {"Cu(111)": {"cell": "1.48 nm², 108 atoms before the gas, 3×3 k-points and 510 eV", "whole_molecule": {"held_by": "3 bonds between its Hf and the face's Cu and 2 bonds between its N and the face's Cu", "shortest_distances_Å": {"its Hf to the face's Cu": 3.02, "its N to the face's Cu": 2.22}, "its_most_stretched_bond": "Hf–N, by 4%", "bader_charge_of_the_bound_molecule_e": 0.11, "binding_energy_eV": {"r²SCAN+rVV10": -1.93, "rev-vdW-DF2": -1.32, "optB88-vdW": -1.54, "spread": "0.61 eV (32%)"}, "vibrations": "calculated", "desorption": {"log10_prefactor_per_second_at_250_C": 21.7, "log10_rate_constant_per_second": {"r²SCAN+rVV10": [-0.3, 3.9, 6.7], "rev-vdW-DF2": [6.9, 9.7, 11.6], "optB88-vdW": [4.3, 7.7, 9.9], "spread": [7.2, 5.8, 4.9]}}}, "fastest_reaction_by_r²SCAN+rVV10_at_250_C": {"equation": "Hf(NEtMe)₄ → C₁₂H₃₁HfN₄* + H*, by C–H scission", "doubts": ["Some of these results are doubtful; see the notes after them."], "sort": "scission of one of its C–H bonds", "lengths_at_its_top_Å": {"C–H, parting": 1.64}, "bader_charge_of_the_gas's_atoms_at_its_end_e": 0.3, "barrier_eV": {"r²SCAN+rVV10": 0.6, "rev-vdW-DF2": 0.56, "optB88-vdW": 0.61, "spread": "0.05 eV (8%)"}, "top_eV": {"r²SCAN+rVV10": -1.33, "rev-vdW-DF2": -0.76, "optB88-vdW": -0.93, "spread": "0.57 eV (43%)"}, "reaction_energy_eV": {"r²SCAN+rVV10": -1.64, "rev-vdW-DF2": -1.05, "optB88-vdW": -1.23, "spread": "0.59 eV (36%)"}, "vibrations": "calculated and estimated", "log10_prefactor_per_second_at_250_C": 13.6, "notes_on_the_results": {"doubts": ["By r²SCAN+rVV10 at 250 °C its H could return within a second, so its rate holds only if that H is carried off."]}}, "log10_rate_of_the_fastest_reaction_per_site_per_second": {"r²SCAN+rVV10": [4.1, 4.1, 4.0], "rev-vdW-DF2": [4.1, 3.6, 2.6], "optB88-vdW": [4.1, 4.0, 3.7], "spread": [0.0, 0.5, 1.4]}, "other_reactions": [{"equation": "Hf(NEtMe)₄ → Hf(NEtMe)₃* + NEtMe*", "doubts": ["Some of these results are doubtful; see the notes after them."], "r²SCAN+rVV10": {"top_eV": -1.52, "reaction_energy_eV": -2.09}, "notes_on_the_results": {"doubts": ["At 250 °C its product mostly falls back.", "Its reaction energy is that of a lower form of the product, to which no way was calculated."]}}]}, "chlorinated HfO₂": {"cell": "1.31 nm², 120 atoms before the gas, 1×1 k-points and 540 eV", "whole_molecule": {"held_by": "no bond or hydrogen bond, going by distances", "shortest_distances_Å": {"its H to the face's Cl": 2.73}, "bader_charge_of_the_bound_molecule_e": 0.04, "binding_energy_eV": {"r²SCAN+rVV10": -0.82, "rev-vdW-DF2": -0.72, "optB88-vdW": -1.05, "HSE06-D3(BJ)": -1.01, "spread": "0.33 eV (40%)"}, "vibrations": "calculated", "desorption": {"log10_prefactor_per_second_at_250_C": 19.2, "log10_rate_constant_per_second": {"r²SCAN+rVV10": [10.7, 12.3, "at once"], "rev-vdW-DF2": [11.8, "at once", "at once"], "optB88-vdW": [7.9, 10.1, 11.5], "HSE06-D3(BJ)": [8.4, 10.5, 11.9], "spread": [3.9, null, null]}}}, "fastest_reaction_by_r²SCAN+rVV10_at_250_C": {"equation": "Cl* + Hf(NEtMe)₄ → NEtMe* + HfCl(NEtMe)₃", "sort": "a swap of its NEtMe for the face's Cl", "lengths_at_its_top_Å": {"Hf–N, parting": 3.14, "Hf–Cl, forming": 2.55, "N–Hf, forming": 2.14}, "barrier_eV": {"r²SCAN+rVV10": 1.59, "rev-vdW-DF2": 1.54, "optB88-vdW": 1.45, "HSE06-D3(BJ)": 1.64, "spread": "0.19 eV (12%)"}, "top_eV": {"r²SCAN+rVV10": 0.77, "rev-vdW-DF2": 0.81, "optB88-vdW": 0.4, "HSE06-D3(BJ)": 0.64, "spread": "0.41 eV (53%)"}, "reaction_energy_with_the_by_product_in_the_gas_eV": {"r²SCAN+rVV10": 0.02, "rev-vdW-DF2": 0.04, "optB88-vdW": -0.01, "HSE06-D3(BJ)": 0.04, "spread": "0.05 eV"}, "the_same_with_the_product_settled_to_a_lower_form_which_the_rates_do_not_use_eV": {"r²SCAN+rVV10": -0.1, "rev-vdW-DF2": -0.06, "optB88-vdW": -0.11, "HSE06-D3(BJ)": -0.06, "spread": "0.05 eV (50%)"}, "desorption_barrier_of_the_by_product_eV": {"r²SCAN+rVV10": 0.74, "rev-vdW-DF2": 0.72, "optB88-vdW": 1.03, "HSE06-D3(BJ)": 0.99, "spread": "0.31 eV (42%)"}, "vibrations": "calculated", "log10_prefactor_per_second_at_250_C": 9.6}, "log10_rate_of_the_fastest_reaction_per_site_per_second": {"r²SCAN+rVV10": [-16.8, -14.7, -13.3], "rev-vdW-DF2": [-17.3, -15.1, -13.6], "optB88-vdW": [-12.4, -11.1, -10.3], "HSE06-D3(BJ)": [-15.2, -13.4, -12.2], "spread": [4.9, 4.0, 3.3]}}}, "comparison": {"about": "These are calculated steps on ideal slabs, and no forecast of whether or where a film grows, even where the methods agree. A rule that we built on such steps called 22 of 50 published cases of selective deposition rightly (44%), where always saying “no selectivity” gets 25. What follows comes from the same states as the rates above. The precursor's uptake is how often an empty site gains it for at least a second. Where the bound molecule stays that long, every collision is assumed to count, less any that a calculated saddle before that state turns back. Otherwise it's the collisions times the chance of its likeliest reaction that leaves its central atom there. It has a range where a product can fall back or carry that atom off, or where the whole molecule, if it ignored its neighbours, would fill most sites but leaves within a second, as the further step that uses that state up takes a second or no time. Where r²SCAN+rVV10 has a by-product leave within that second, its calculated exit is the further step, and gives no range.", "at_250_C": "By r²SCAN+rVV10, on Cu(111) the precursor is taken up by reacting (Hf(NEtMe)₄ → C₁₂H₃₁HfN₄* + H*, by C–H scission), at about 10^4 s⁻¹. On Cu(111) that holds only if the H that it loses doesn't return. On chlorinated HfO₂ the precursor soon desorbs, and has no reaction, as far as our few DFT runs show, that leaves its central atom there."}, "run_times": {"about": "Measured hours of all the calculations that this pair draws on, most of which other records share. A card is a GPU.", "programs": ["dft", "dft", "PET-MAD-S 1.6.0", "simple-dftd3 1.7"], "r²SCAN+rVV10": {"core_hours": 1284.24}, "rev-vdW-DF2": {"core_hours": 59.52}, "optB88-vdW": {"core_hours": 59.93}, "HSE06-D3(BJ)": {"core_hours": 36.45}, "ωB97M-V": {"core_hours": 9.98}, "searches, and other runs": {"core_hours": 190.99, "card_hours": 0.06}}}